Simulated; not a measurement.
{"material": "amorphous Si₁O₀.₄₄N₁.₀₄ on GaSb", "family": "amorphous insulators on silicon, germanium and other cubic channels", "design": {"channel": "GaSb", "host": "Si", "guest": null, "share": 0.5, "nitrogen": 0.7}, "what": "one periodic stack of amorphous Si₁O₀.₄₄N₁.₀₄ and GaSb(001), with two interfaces", "formula": "Ga48N88O38Sb40Si79", "method": "A stack is periodic, with two abrupt interfaces on GaSb(001), and has no native oxide, interlayer, hydrogen or fixed charge. Both of the channel's faces end in Ga. The insulator has just enough extra anions to take the electrons of the faces' cut bonds. The insulator was melted and quenched between the faces by the learned potential PET-MAD, with every mass set to 25 u, under restraints that keep the channel whole, its back bonds free of anions, the anions apart and the film unpolarised. Then r²SCAN relaxed it for up to about eight steps at one k-point, with the channel's inner planes held, and lined up the two sides by the potentials at their atoms. The insulator's edges are medians over 5 cells of the glass alone, which PET-MAD quenched and r²SCAN relaxed. They are from PBE0 with 1/ε∞ of exact exchange, in one snapshot of PET-MAD's zero-point and 300 K vibrations. The channel's edges are HSE06's at r²SCAN's lattice, with the valence edge raised as spin–orbit coupling raises r²SCAN's. The code is our DFT code, but for the channel's lattice and spin–orbit shift and the glass's ε∞, which are VASP's.", "check_against_measurements": {"summary": "This method failed its check, against internal photoemission from one group on 12 channels and photoemission from seven groups on silicon. Between channels, a change in the insulator's conduction edge over the channel's valence edge was 0.68 eV off (root mean square), where 0.5 was allowed and predicting no change gives 0.70. A change of insulator was 0.69 eV off for electrons, against 0.64, and 0.87 for holes, against 0.92. Without silica, both were about twice as far off as predicting no change. Against internal photoemission, the conduction edges of insulators other than silica lay 0.5 eV too low on silicon, on average, and 0.5 eV too high on germanium. Barriers for holes were 0.7 eV too high on average, and Al₂O₃'s and HfO₂'s on silicon 0.9 to 2.3 eV too high. Nine of the alloy channels weren't compared, SiGe among them. The channel's gap, which the barrier for electrons subtracts, is unchecked, as are the density, the permittivity and the bonds.", "properties": {}}, "caveats": ["The potential feels no long-range field, and it sets where the ions near the interface end up, and so the interface's dipole. Melting eight pairs again in r²SCAN moved their mean barriers by up to 0.7 eV, and the standard errors leave that out.", "A stack has a gap if r²SCAN gives it over 0.3 eV at its one k-point. The others are averaged in, and the mean is unsound if they are the majority.", "By our own rule, a cell is partly crystallised if its cations' strongest Bragg peak is over half a perfect crystal's. Glassy ones have 0.15 to 0.4 of it, and some lie between.", "The hybrid's gaps of these glasses can miss those of real films by about 2 eV either way. Silica's is 9.9 eV against a measured 8.9 (Afanas'ev and Stesmans, 2000)."], "this_stack": {"electron_barrier_ev": null, "hole_barrier_ev": null, "r2scan_gap_at_one_k_point_ev": 0.027}, "mean_of_all_stacks": {"electron_barrier_ev": null, "hole_barrier_ev": null, "percent_with_a_gap": 20.0}, "partly_crystallised": false, "strongest_bragg_peak_of_the_cations": 0.122, "mean_atom_of_the_channel_faces": {"bonds_to_insulator_anions": 1.562, "bonds_to_insulator_cations": 0.188, "bonds_along_the_face": 0.125, "share_with_under_four_bonds": 0.375}, "largest_force_left_ev_angstrom": 0.619, "quench_ps": 13.8, "structure_from_learned_potential": {"lattice_angstrom": [[12.272, 0.0, 0.0], [0.0, 12.272, 0.0], [0.0, 0.0, 34.738]], "sites_fractional": [["Ga", 0.071, 0.193, 0.4441], ["Ga", 0.2466, 0.1098, 0.447], ["Ga", 0.0062, 0.5299, 0.4424], ["Ga", 0.1881, 0.7383, 0.4255], ["Ga", 0.5226, 0.9534, 0.445], ["Ga", 0.7527, 0.2359, 0.4298], ["Ga", 0.487, 0.5687, 0.4545], ["Ga", 0.7516, 0.7226, 0.4477], ["Sb", 0.1253, 0.3819, 0.4031], ["Sb", 0.3979, 0.0892, 0.3965], ["Sb", 0.0981, 0.9055, 0.3959], ["Sb", 0.3713, 0.6391, 0.3951], ["Sb", 0.6086, 0.3836, 0.4056], ["Sb", 0.9004, 0.1225, 0.3931], ["Sb", 0.6541, 0.8626, 0.3978], ["Sb", 0.8564, 0.6075, 0.3943], ["Ga", 0.0079, 0.264, 0.3523], ["Ga", 0.2468, 0.9913, 0.3521], ["Ga", 0.9915, 0.7483, 0.3551], ["Ga", 0.2521, 0.4974, 0.3544], ["Ga", 0.5028, 0.2517, 0.3561], ["Ga", 0.7587, 0.0049, 0.3523], ["Ga", 0.5079, 0.7554, 0.3531], ["Ga", 0.733, 0.4842, 0.353], ["Sb", 0.125, 0.125, 0.3091], ["Sb", 0.375, 0.375, 0.3091], ["Sb", 0.125, 0.625, 0.3091], ["Sb", 0.375, 0.875, 0.3091], ["Sb", 0.625, 0.125, 0.3091], ["Sb", 0.875, 0.375, 0.3091], ["Sb", 0.625, 0.625, 0.3091], ["Sb", 0.875, 0.875, 0.3091], ["Ga", 0.0, 0.0, 0.265], ["Ga", 0.25, 0.25, 0.265], ["Ga", 0.0, 0.5, 0.265], ["Ga", 0.25, 0.75, 0.265], ["Ga", 0.5, 0.0, 0.265], ["Ga", 0.75, 0.25, 0.265], ["Ga", 0.5, 0.5, 0.265], ["Ga", 0.75, 0.75, 0.265], ["Sb", 0.125, 0.375, 0.2208], ["Sb", 0.375, 0.125, 0.2208], ["Sb", 0.125, 0.875, 0.2208], ["Sb", 0.375, 0.625, 0.2208], ["Sb", 0.625, 0.375, 0.2208], ["Sb", 0.875, 0.125, 0.2208], ["Sb", 0.625, 0.875, 0.2208], ["Sb", 0.875, 0.625, 0.2208], ["Ga", 0.0, 0.25, 0.1766], ["Ga", 0.25, 0.0, 0.1766], ["Ga", 0.0, 0.75, 0.1766], ["Ga", 0.25, 0.5, 0.1766], ["Ga", 0.5, 0.25, 0.1766], ["Ga", 0.75, 0.0, 0.1766], ["Ga", 0.5, 0.75, 0.1766], ["Ga", 0.75, 0.5, 0.1766], ["Sb", 0.125, 0.125, 0.1325], ["Sb", 0.375, 0.375, 0.1325], ["Sb", 0.125, 0.625, 0.1325], ["Sb", 0.375, 0.875, 0.1325], ["Sb", 0.625, 0.125, 0.1325], ["Sb", 0.875, 0.375, 0.1325], ["Sb", 0.625, 0.625, 0.1325], ["Sb", 0.875, 0.875, 0.1325], ["Ga", 0.0042, 0.9941, 0.0906], ["Ga", 0.249, 0.2578, 0.0854], ["Ga", 0.0055, 0.4998, 0.0891], ["Ga", 0.2586, 0.7532, 0.0837], ["Ga", 0.4952, 0.0006, 0.085], ["Ga", 0.7457, 0.2526, 0.0905], ["Ga", 0.5041, 0.4961, 0.0873], ["Ga", 0.7567, 0.7492, 0.0862], ["Sb", 0.1356, 0.4016, 0.0411], ["Sb", 0.3783, 0.1395, 0.0396], ["Sb", 0.1219, 0.8813, 0.0416], ["Sb", 0.403, 0.6301, 0.0391], ["Sb", 0.6214, 0.3635, 0.0445], ["Sb", 0.89, 0.1385, 0.0542], ["Sb", 0.6441, 0.8852, 0.0409], ["Sb", 0.8985, 0.629, 0.0427], ["Ga", 0.9934, 0.2713, 0.006], ["Ga", 0.1858, 0.074, 0.0137], ["Ga", 0.0446, 0.7312, 0.9921], ["Ga", 0.247, 0.5555, 0.993], ["Ga", 0.504, 0.2564, 0.9789], ["Ga", 0.7811, 0.0275, 0.004], ["Ga", 0.5877, 0.7097, 0.998], ["Ga", 0.7833, 0.4694, 0.0121], ["O", 0.8842, 0.9974, 0.4929], ["N", 0.5075, 0.7493, 0.6299], ["Si", 0.0759, 0.6473, 0.7051], ["Si", 0.792, 0.1672, 0.7788], ["N", 0.0424, 0.3227, 0.8287], ["Si", 0.4588, 0.0424, 0.7118], ["Si", 0.0087, 0.0407, 0.754], ["N", 0.5273, 0.223, 0.7838], ["N", 0.7582, 0.7274, 0.6902], ["Si", 0.3354, 0.1235, 0.8961], ["Si", 0.6984, 0.4915, 0.7467], ["O", 0.7599, 0.2152, 0.736], ["N", 0.288, 0.9508, 0.7882], ["N", 0.7361, 0.8185, 0.614], ["N", 0.4848, 0.3684, 0.577], ["N", 0.252, 0.227, 0.6722], ["N", 0.4009, 0.7747, 0.7525], ["N", 0.6252, 0.7278, 0.9424], ["O", 0.1946, 0.3863, 0.886], ["Si", 0.927, 0.3228, 0.6381], ["N", 0.1894, 0.6863, 0.9753], ["O", 0.6372, 0.0952, 0.8837], ["N", 0.2377, 0.3109, 0.5935], ["O", 0.8651, 0.2279, 0.6146], ["O", 0.8617, 0.4392, 0.6335], ["Si", 0.6383, 0.8476, 0.9209], ["Si", 0.3815, 0.2762, 0.6916], ["N", 0.3877, 0.4696, 0.8845], ["Si", 0.1497, 0.6454, 0.7867], ["N", 0.0778, 0.8885, 0.8535], ["N", 0.6196, 0.0786, 0.6424], ["N", 0.3294, 0.0767, 0.4923], ["Si", 0.8382, 0.9406, 0.9335], ["Si", 0.0022, 0.6293, 0.5989], ["N", 0.1228, 0.8885, 0.6472], ["N", 0.0361, 0.3818, 0.5452], ["Si", 0.6041, 0.183, 0.6692], ["O", 0.2761, 0.8577, 0.4883], ["Si", 0.8649, 0.1273, 0.4957], ["N", 0.8561, 0.0645, 0.9104], ["N", 0.097, 0.9594, 0.5686], ["N", 0.0195, 0.742, 0.9379], ["O", 0.6869, 0.5775, 0.9852], ["Si", 0.4189, 0.008, 0.5849], ["Si", 0.7937, 0.4117, 0.8162], ["Si", 0.3927, 0.6745, 0.6454], ["Si", 0.6291, 0.7305, 0.6012], ["Si", 0.232, 0.9781, 0.743], ["Si", 0.791, 0.3049, 0.7045], ["Si", 0.6186, 0.3203, 0.5703], ["O", 0.0245, 0.7103, 0.7948], ["O", 0.7502, 0.1588, 0.4742], ["Si", 0.8386, 0.8821, 0.5118], ["N", 0.0949, 0.1645, 0.9838], ["Si", 0.2379, 0.1629, 0.7168], ["N", 0.0797, 0.7883, 0.5088], ["N", 0.932, 0.7005, 0.6349], ["N", 0.5878, 0.5014, 0.7217], ["O", 0.7498, 0.6136, 0.7614], ["Si", 0.9559, 0.2177, 0.8157], ["N", 0.9006, 0.8554, 0.5548], ["N", 0.041, 0.2336, 0.9076], ["N", 0.1928, 0.6374, 0.7388], ["Si", 0.0243, 0.4406, 0.801], ["O", 0.0374, 0.6898, 0.4381], ["Si", 0.2037, 0.8195, 0.6753], ["N", 0.5054, 0.9164, 0.6939], ["Si", 0.1695, 0.2328, 0.632], ["Si", 0.3663, 0.2918, 0.5755], ["Si", 0.3283, 0.8177, 0.7928], ["Si", 0.9789, 0.1081, 0.8927], ["N", 0.1175, 0.5377, 0.8175], ["N", 0.6175, 0.4986, 0.9158], ["N", 0.8199, 0.608, 0.9199], ["Si", 0.771, 0.2705, 0.9613], ["N", 0.0427, 0.9116, 0.7735], ["N", 0.0846, 0.0336, 0.9132], ["Si", 0.9524, 0.4735, 0.7238], ["Si", 0.5194, 0.8654, 0.7398], ["Si", 0.5305, 0.0211, 0.8754], ["Si", 0.5855, 0.8834, 0.5335], ["N", 0.9526, 0.6513, 0.8678], ["N", 0.4931, 0.9143, 0.4956], ["Si", 0.2174, 0.7413, 0.5057], ["N", 0.0027, 0.7753, 0.7031], ["N", 0.7785, 0.4465, 0.8641], ["Si", 0.727, 0.4327, 0.5268], ["Si", 0.3319, 0.6945, 0.7186], ["O", 0.7061, 0.9008, 0.5145], ["N", 0.6643, 0.1944, 0.5785], ["N", 0.8504, 0.7773, 0.7642], ["N", 0.5147, 0.0013, 0.7561], ["O", 0.8816, 0.9366, 0.977], ["Si", 0.6908, 0.6019, 0.9383], ["O", 0.4147, 0.818, 0.8289], ["N", 0.7261, 0.1426, 0.9702], ["O", 0.1595, 0.6908, 0.6705], ["Si", 0.3866, 0.2533, 0.7813], ["Si", 0.4152, 0.3538, 0.8586], ["N", 0.5901, 0.7416, 0.5503], ["N", 0.2715, 0.6788, 0.5423], ["Si", 0.2068, 0.6464, 0.582], ["N", 0.9357, 0.1407, 0.775], ["O", 0.6877, 0.2851, 0.6742], ["N", 0.8141, 0.4338, 0.7233], ["N", 0.8621, 0.7747, 0.4809], ["N", 0.5555, 0.9772, 0.5699], ["Si", 0.95, 0.4952, 0.5319], ["Si", 0.7202, 0.1052, 0.9204], ["N", 0.5559, 0.8765, 0.8829], ["Si", 0.2601, 0.4906, 0.9057], ["N", 0.4883, 0.5363, 0.5081], ["O", 0.9699, 0.1216, 0.8472], ["N", 0.5263, 0.6459, 0.8633], ["Si", 0.79, 0.7131, 0.6449], ["N", 0.1363, 0.0849, 0.7387], ["Si", 0.5586, 0.3486, 0.8055], ["N", 0.9387, 0.9302, 0.6299], ["Si", 0.0459, 0.8392, 0.5549], ["O", 0.2057, 0.8647, 0.7202], ["N", 0.8948, 0.5096, 0.8039], ["O", 0.8391, 0.8288, 0.9069], ["N", 0.403, 0.6035, 0.6894], ["Si", 0.1607, 0.9415, 0.8854], ["Si", 0.0747, 0.9852, 0.6152], ["N", 0.3721, 0.3103, 0.5199], ["Si", 0.5946, 0.6346, 0.5168], ["O", 0.26, 0.16, 0.9321], ["Si", 0.9128, 0.7162, 0.9096], ["N", 0.9894, 0.5748, 0.4946], ["Si", 0.9518, 0.8516, 0.7406], ["N", 0.7121, 0.6166, 0.6176], ["N", 0.3382, 0.7844, 0.6722], ["N", 0.4354, 0.3843, 0.6721], ["Si", 0.4486, 0.871, 0.6526], ["O", 0.0272, 0.4041, 0.7552], ["Si", 0.8041, 0.164, 0.5806], ["Si", 0.4978, 0.7708, 0.8589], ["N", 0.1834, 0.6105, 0.8953], ["Si", 0.6765, 0.3874, 0.891], ["N", 0.8551, 0.404, 0.5115], ["N", 0.3214, 0.049, 0.7157], ["O", 0.1165, 0.1106, 0.626], ["O", 0.3129, 0.1618, 0.8035], ["Si", 0.8365, 0.9069, 0.5969], ["N", 0.7767, 0.0283, 0.5856], ["N", 0.0017, 0.4646, 0.886], ["N", 0.4126, 0.3696, 0.8092], ["Si", 0.485, 0.4028, 0.526], ["O", 0.7067, 0.5633, 0.5193], ["N", 0.9687, 0.2187, 0.4807], ["Si", 0.0738, 0.5755, 0.8658], ["Si", 0.6432, 0.0599, 0.5962], ["Si", 0.0685, 0.344, 0.8788], ["O", 0.9623, 0.5988, 0.7426], ["N", 0.6143, 0.3513, 0.5189], ["N", 0.703, 0.0822, 0.7969], ["O", 0.9098, 0.289, 0.6834], ["N", 0.3221, 0.265, 0.7379], ["Si", 0.9444, 0.2963, 0.522], ["N", 0.1179, 0.5362, 0.5942], ["O", 0.212, 0.8385, 0.9128], ["Si", 0.3699, 0.1736, 0.5219], ["Si", 0.1164, 0.397, 0.5879], ["Si", 0.1581, 0.7211, 0.9283], ["N", 0.2708, 0.03, 0.8664], ["Si", 0.7393, 0.738, 0.7359], ["O", 0.6052, 0.6799, 0.4708], ["Si", 0.9955, 0.8207, 0.6546], ["Si", 0.8926, 0.647, 0.7799], ["N", 0.4875, 0.1731, 0.6944], ["N", 0.5628, 0.3782, 0.8584], ["N", 0.3931, 0.9721, 0.6288], ["Si", 0.4804, 0.4883, 0.6962], ["O", 0.3759, 0.2382, 0.8759], ["N", 0.4801, 0.0422, 0.8309], ["O", 0.234, 0.6652, 0.4674], ["O", 0.348, 0.9388, 0.5534], ["Si", 0.3371, 0.0418, 0.822], ["O", 0.3083, 0.6308, 0.6142], ["O", 0.9253, 0.9757, 0.7234], ["N", 0.8754, 0.1871, 0.5404], ["N", 0.8601, 0.3496, 0.984], ["N", 0.3921, 0.1486, 0.569], ["N", 0.6967, 0.9588, 0.9369], ["Si", 0.9894, 0.7123, 0.4834], ["Si", 0.1266, 0.1527, 0.9366], ["Si", 0.7919, 0.5106, 0.6012], ["N", 0.6716, 0.4226, 0.7901], ["N", 0.719, 0.4162, 0.5763], ["N", 0.0612, 0.3254, 0.6265], ["Si", 0.517, 0.5234, 0.8818], ["Si", 0.5696, 0.0856, 0.7916], ["N", 0.2121, 0.7549, 0.8057], ["O", 0.625, 0.7937, 0.7509], ["N", 0.0876, 0.7301, 0.5839], ["O", 0.0316, 0.5222, 0.6891], ["N", 0.9012, 0.5614, 0.5723], ["Si", 0.0896, 0.8367, 0.8112], ["N", 0.7208, 0.2776, 0.9165], ["Si", 0.8782, 0.5307, 0.8824], ["N", 0.83, 0.2786, 0.81], ["O", 0.4458, 0.0593, 0.9097], ["O", 0.2806, 0.4739, 0.9509], ["Si", 0.3587, 0.9416, 0.5077]]}, "structure_after_r2scan": {"lattice_angstrom": [[12.272, 0.0, 0.0], [0.0, 12.272, 0.0], [0.0, 0.0, 34.738]], "sites_fractional": [["Ga", 0.0508, 0.1687, 0.4465], ["Ga", 0.2372, 0.109, 0.448], ["Ga", 0.0056, 0.5215, 0.4444], ["Ga", 0.1972, 0.7239, 0.4262], ["Ga", 0.5151, 0.9569, 0.4481], ["Ga", 0.7456, 0.23, 0.4297], ["Ga", 0.4042, 0.6081, 0.4706], ["Ga", 0.7592, 0.726, 0.4445], ["Sb", 0.1282, 0.372, 0.4071], ["Sb", 0.3933, 0.0922, 0.3984], ["Sb", 0.1048, 0.8941, 0.397], ["Sb", 0.3728, 0.6175, 0.395], ["Sb", 0.6077, 0.379, 0.4049], ["Sb", 0.8962, 0.1207, 0.3916], ["Sb", 0.6446, 0.8617, 0.4008], ["Sb", 0.8608, 0.6001, 0.3947], ["Ga", 0.0082, 0.2646, 0.3528], ["Ga", 0.2459, 0.9914, 0.3525], ["Ga", 0.9912, 0.7473, 0.3555], ["Ga", 0.2403, 0.489, 0.3547], ["Ga", 0.5029, 0.2505, 0.356], ["Ga", 0.7529, 0.9992, 0.3531], ["Ga", 0.5018, 0.7519, 0.3548], ["Ga", 0.7311, 0.4807, 0.3527], ["Sb", 0.125, 0.125, 0.3091], ["Sb", 0.375, 0.375, 0.3091], ["Sb", 0.125, 0.625, 0.3091], ["Sb", 0.375, 0.875, 0.3091], ["Sb", 0.625, 0.125, 0.3091], ["Sb", 0.875, 0.375, 0.3091], ["Sb", 0.625, 0.625, 0.3091], ["Sb", 0.875, 0.875, 0.3091], ["Ga", 0.0, 0.0, 0.265], ["Ga", 0.25, 0.25, 0.265], ["Ga", 0.0, 0.5, 0.265], ["Ga", 0.25, 0.75, 0.265], ["Ga", 0.5, 0.0, 0.265], ["Ga", 0.75, 0.25, 0.265], ["Ga", 0.5, 0.5, 0.265], ["Ga", 0.75, 0.75, 0.265], ["Sb", 0.125, 0.375, 0.2208], ["Sb", 0.375, 0.125, 0.2208], ["Sb", 0.125, 0.875, 0.2208], ["Sb", 0.375, 0.625, 0.2208], ["Sb", 0.625, 0.375, 0.2208], ["Sb", 0.875, 0.125, 0.2208], ["Sb", 0.625, 0.875, 0.2208], ["Sb", 0.875, 0.625, 0.2208], ["Ga", 0.0, 0.25, 0.1766], ["Ga", 0.25, 0.0, 0.1766], ["Ga", 0.0, 0.75, 0.1766], ["Ga", 0.25, 0.5, 0.1766], ["Ga", 0.5, 0.25, 0.1766], ["Ga", 0.75, 0.0, 0.1766], ["Ga", 0.5, 0.75, 0.1766], ["Ga", 0.75, 0.5, 0.1766], ["Sb", 0.125, 0.125, 0.1325], ["Sb", 0.375, 0.375, 0.1325], ["Sb", 0.125, 0.625, 0.1325], ["Sb", 0.375, 0.875, 0.1325], ["Sb", 0.625, 0.125, 0.1325], ["Sb", 0.875, 0.375, 0.1325], ["Sb", 0.625, 0.625, 0.1325], ["Sb", 0.875, 0.875, 0.1325], ["Ga", 0.0054, 0.9934, 0.0908], ["Ga", 0.2472, 0.2589, 0.086], ["Ga", 0.0018, 0.5029, 0.0893], ["Ga", 0.2562, 0.7544, 0.0838], ["Ga", 0.4917, 0.002, 0.0856], ["Ga", 0.7435, 0.2537, 0.0912], ["Ga", 0.5006, 0.4982, 0.087], ["Ga", 0.7536, 0.7504, 0.0869], ["Sb", 0.1287, 0.3982, 0.0416], ["Sb", 0.3785, 0.1427, 0.0403], ["Sb", 0.1193, 0.8798, 0.0405], ["Sb", 0.3939, 0.6286, 0.0385], ["Sb", 0.6117, 0.356, 0.045], ["Sb", 0.8851, 0.1342, 0.0552], ["Sb", 0.6355, 0.8819, 0.0421], ["Sb", 0.8877, 0.6263, 0.0426], ["Ga", 0.9862, 0.2659, 0.0069], ["Ga", 0.1863, 0.0742, 0.0148], ["Ga", 0.0273, 0.7303, 0.9935], ["Ga", 0.2325, 0.5519, 0.9942], ["Ga", 0.5, 0.2596, 0.9752], ["Ga", 0.7726, 0.0205, 0.0068], ["Ga", 0.5766, 0.7066, 0.9992], ["Ga", 0.775, 0.4621, 0.0131], ["O", 0.8701, 0.9917, 0.4947], ["N", 0.4905, 0.7412, 0.6326], ["Si", 0.0607, 0.6387, 0.7073], ["Si", 0.7783, 0.1609, 0.7804], ["N", 0.0271, 0.3134, 0.8308], ["Si", 0.4427, 0.0344, 0.7139], ["Si", 0.993, 0.032, 0.7565], ["N", 0.5114, 0.2154, 0.7863], ["N", 0.7431, 0.7223, 0.692], ["Si", 0.3257, 0.1131, 0.8979], ["Si", 0.6825, 0.4822, 0.7485], ["O", 0.7459, 0.207, 0.7377], ["N", 0.2737, 0.9417, 0.7908], ["N", 0.7201, 0.8125, 0.6159], ["N", 0.4672, 0.3624, 0.5807], ["N", 0.2337, 0.2199, 0.6749], ["N", 0.3851, 0.7663, 0.7549], ["N", 0.6137, 0.7202, 0.9446], ["O", 0.1794, 0.3792, 0.8881], ["Si", 0.9087, 0.3174, 0.6393], ["N", 0.1675, 0.6785, 0.9764], ["O", 0.6274, 0.0873, 0.8873], ["N", 0.2189, 0.3033, 0.5963], ["O", 0.8487, 0.2237, 0.6149], ["O", 0.8435, 0.4337, 0.6346], ["Si", 0.6443, 0.8336, 0.9203], ["Si", 0.3634, 0.2688, 0.694], ["N", 0.371, 0.4657, 0.8856], ["Si", 0.134, 0.6363, 0.7889], ["N", 0.0637, 0.8784, 0.856], ["N", 0.6008, 0.0733, 0.644], ["N", 0.3167, 0.0762, 0.4941], ["Si", 0.8277, 0.9292, 0.9375], ["Si", 0.985, 0.6215, 0.6005], ["N", 0.1059, 0.8823, 0.6501], ["N", 0.0146, 0.3746, 0.5472], ["Si", 0.5844, 0.1778, 0.6709], ["O", 0.2642, 0.8591, 0.4915], ["Si", 0.8463, 0.1212, 0.4962], ["N", 0.8459, 0.0503, 0.9134], ["N", 0.0778, 0.9547, 0.5723], ["N", 0.9991, 0.7419, 0.9388], ["O", 0.6715, 0.5684, 0.9881], ["Si", 0.4049, 0.003, 0.5871], ["Si", 0.7767, 0.4039, 0.8182], ["Si", 0.3765, 0.666, 0.6484], ["Si", 0.6112, 0.7244, 0.6032], ["Si", 0.2163, 0.9692, 0.7459], ["Si", 0.7746, 0.2973, 0.7059], ["Si", 0.6005, 0.3171, 0.5715], ["O", 0.0092, 0.7022, 0.7971], ["O", 0.7337, 0.146, 0.4723], ["Si", 0.8271, 0.8755, 0.5133], ["N", 0.0901, 0.1607, 0.9858], ["Si", 0.2216, 0.154, 0.7194], ["N", 0.0719, 0.7831, 0.5121], ["N", 0.915, 0.6932, 0.6368], ["N", 0.572, 0.4933, 0.7234], ["O", 0.7345, 0.6048, 0.7626], ["Si", 0.94, 0.2088, 0.8184], ["N", 0.887, 0.851, 0.557], ["N", 0.0291, 0.2244, 0.9098], ["N", 0.1768, 0.6302, 0.7409], ["Si", 0.0079, 0.4309, 0.8028], ["O", 0.0525, 0.6785, 0.4429], ["Si", 0.1872, 0.8122, 0.6779], ["N", 0.4886, 0.9082, 0.6962], ["Si", 0.1511, 0.2275, 0.6347], ["Si", 0.349, 0.2862, 0.5789], ["Si", 0.3141, 0.8088, 0.7956], ["Si", 0.967, 0.0982, 0.8952], ["N", 0.1007, 0.5281, 0.8195], ["N", 0.5975, 0.4943, 0.9178], ["N", 0.8045, 0.5941, 0.9234], ["Si", 0.7624, 0.2643, 0.9626], ["N", 0.0258, 0.9032, 0.7762], ["N", 0.0736, 0.0254, 0.9153], ["Si", 0.9368, 0.4652, 0.7258], ["Si", 0.5024, 0.8566, 0.7419], ["Si", 0.5225, 0.0105, 0.8773], ["Si", 0.5722, 0.8764, 0.5357], ["N", 0.933, 0.641, 0.8703], ["N", 0.4819, 0.9159, 0.4981], ["Si", 0.211, 0.7457, 0.5107], ["N", 0.986, 0.7669, 0.7056], ["N", 0.7603, 0.4405, 0.8656], ["Si", 0.7042, 0.4322, 0.5263], ["Si", 0.3147, 0.6858, 0.7214], ["O", 0.6942, 0.8896, 0.5167], ["N", 0.6471, 0.1908, 0.5804], ["N", 0.8343, 0.7677, 0.7664], ["N", 0.501, 0.9933, 0.7582], ["O", 0.8723, 0.9226, 0.9807], ["Si", 0.6738, 0.5927, 0.9411], ["O", 0.4015, 0.8106, 0.8316], ["N", 0.7192, 0.1356, 0.9722], ["O", 0.1412, 0.6843, 0.6723], ["Si", 0.3701, 0.2456, 0.7838], ["Si", 0.3993, 0.3473, 0.8609], ["N", 0.5723, 0.7367, 0.5534], ["N", 0.2585, 0.6819, 0.5479], ["Si", 0.1914, 0.6391, 0.5861], ["N", 0.9203, 0.1317, 0.7778], ["O", 0.6702, 0.2774, 0.6763], ["N", 0.7985, 0.4256, 0.725], ["N", 0.8605, 0.771, 0.4815], ["N", 0.5409, 0.971, 0.5721], ["Si", 0.9321, 0.4899, 0.5332], ["Si", 0.7083, 0.0842, 0.9246], ["N", 0.558, 0.8671, 0.8827], ["Si", 0.2439, 0.4849, 0.9071], ["N", 0.4544, 0.5348, 0.5157], ["O", 0.9533, 0.1129, 0.8499], ["N", 0.518, 0.6382, 0.8627], ["Si", 0.7734, 0.7066, 0.6464], ["N", 0.1202, 0.0757, 0.7413], ["Si", 0.5417, 0.3417, 0.8077], ["N", 0.9221, 0.9227, 0.6324], ["Si", 0.0314, 0.8323, 0.558], ["O", 0.1891, 0.8567, 0.7227], ["N", 0.8786, 0.5, 0.8054], ["O", 0.8051, 0.8122, 0.9113], ["N", 0.3866, 0.5952, 0.6924], ["Si", 0.1482, 0.9333, 0.8874], ["Si", 0.0555, 0.9799, 0.6193], ["N", 0.3498, 0.3071, 0.5243], ["Si", 0.5644, 0.631, 0.5187], ["O", 0.2506, 0.1474, 0.9344], ["Si", 0.8928, 0.7031, 0.9121], ["N", 0.9802, 0.5679, 0.4965], ["Si", 0.9351, 0.8432, 0.7431], ["N", 0.6952, 0.611, 0.6193], ["N", 0.3215, 0.7764, 0.6744], ["N", 0.4194, 0.3755, 0.6743], ["Si", 0.4323, 0.8626, 0.6547], ["O", 0.0108, 0.3944, 0.7569], ["Si", 0.7861, 0.1601, 0.5813], ["Si", 0.4925, 0.7643, 0.8591], ["N", 0.1633, 0.603, 0.8972], ["Si", 0.6586, 0.3851, 0.8935], ["N", 0.835, 0.4023, 0.5122], ["N", 0.3058, 0.0405, 0.7188], ["O", 0.0954, 0.1054, 0.6296], ["O", 0.2988, 0.1527, 0.806], ["Si", 0.8196, 0.9025, 0.5991], ["N", 0.7608, 0.0243, 0.5878], ["N", 0.9851, 0.4545, 0.8877], ["N", 0.3954, 0.3619, 0.8114], ["Si", 0.4614, 0.4008, 0.5298], ["O", 0.6785, 0.5607, 0.516], ["N", 0.9493, 0.2135, 0.4814], ["Si", 0.0556, 0.5664, 0.8674], ["Si", 0.6267, 0.0561, 0.5976], ["Si", 0.0539, 0.3352, 0.8806], ["O", 0.948, 0.5901, 0.7448], ["N", 0.5905, 0.3499, 0.5205], ["N", 0.6881, 0.0742, 0.7984], ["O", 0.892, 0.2808, 0.6843], ["N", 0.3055, 0.2564, 0.7403], ["Si", 0.923, 0.2923, 0.5224], ["N", 0.1007, 0.5291, 0.5952], ["O", 0.1969, 0.83, 0.9148], ["Si", 0.3524, 0.171, 0.5249], ["Si", 0.0981, 0.3888, 0.5894], ["Si", 0.1385, 0.7146, 0.9294], ["N", 0.2583, 0.0211, 0.8685], ["Si", 0.7232, 0.7296, 0.7382], ["O", 0.5451, 0.6875, 0.4761], ["Si", 0.9792, 0.8122, 0.6571], ["Si", 0.8768, 0.6368, 0.7818], ["N", 0.4696, 0.1657, 0.6968], ["N", 0.5463, 0.3722, 0.8604], ["N", 0.3781, 0.9646, 0.6309], ["Si", 0.4641, 0.4799, 0.6982], ["O", 0.3643, 0.2305, 0.8788], ["N", 0.4681, 0.0346, 0.8333], ["O", 0.2546, 0.6669, 0.473], ["O", 0.3325, 0.9371, 0.5553], ["Si", 0.3243, 0.0327, 0.8243], ["O", 0.2911, 0.6188, 0.6181], ["O", 0.9087, 0.9674, 0.7261], ["N", 0.8525, 0.1831, 0.5403], ["N", 0.8525, 0.3408, 0.9864], ["N", 0.3767, 0.1435, 0.5719], ["N", 0.6859, 0.9482, 0.9411], ["Si", 0.9869, 0.7046, 0.4855], ["Si", 0.1169, 0.1444, 0.9383], ["Si", 0.7742, 0.5051, 0.6021], ["N", 0.655, 0.4147, 0.792], ["N", 0.7003, 0.4153, 0.576], ["N", 0.0432, 0.3201, 0.6286], ["Si", 0.5007, 0.5189, 0.8828], ["Si", 0.5535, 0.0789, 0.7937], ["N", 0.1972, 0.7457, 0.808], ["O", 0.6089, 0.7851, 0.7526], ["N", 0.0719, 0.7243, 0.5872], ["O", 0.0157, 0.5143, 0.6911], ["N", 0.8835, 0.5574, 0.5734], ["Si", 0.0746, 0.8269, 0.8133], ["N", 0.7027, 0.2823, 0.9208], ["Si", 0.8614, 0.5195, 0.885], ["N", 0.8135, 0.2698, 0.8124], ["O", 0.4354, 0.0467, 0.9114], ["O", 0.2661, 0.4697, 0.9523], ["Si", 0.3482, 0.9441, 0.5098]]}, "definitions": "The barrier for holes is the channel's valence edge less the insulator's, and that for electrons is the insulator's conduction edge less the channel's. By our own rule, the glass's valence edge passes over one filled level for every 20 anions, which in oxides usually puts it 0.2 to 0.7 eV under the highest, and with nitrogen can put it further. Its conduction edge passes over up to as many empty levels that are spread over fewer than ten atoms.", "notes_on_the_results": {"why_null": "Most of this design's stacks have no gap, so charge can cross their interfaces and pin the line-up. The mean barriers are left null, as are those of each stack with no gap."}, "run_times": ["r²SCAN and HSE06 on the channel's crystal in our DFT code (8 atoms): 64 s on 16 vCPUs (AMD EPYC).", "melt, quench and vibrations of the glass with PET-MAD, 6 runs (129 atoms): 2,822 to 3,154 s each on 4 vCPUs (AMD EPYC).", "r²SCAN relaxation of the glass in our DFT code, 5 runs (129 atoms): 83 to 142 s each on 16 vCPUs (AMD EPYC, Intel Xeon).", "levels of the glass in our DFT code, once with HSE06 and twice with dielectric-dependent PBE0, 5 runs (129 atoms): 141 to 441 s each on 16 vCPUs (AMD EPYC, Intel Xeon).", "r²SCAN relaxation of the glass in our DFT code, with no result: 363 s on 16 vCPUs (Intel Xeon).", "melt and quench of the insulator on the channel with PET-MAD, 10 runs (293 atoms): 664 to 1,988 s each on 16 vCPUs (AMD EPYC, Intel Xeon).", "r²SCAN relaxation of the stack in our DFT code, 10 runs (293 atoms): 359 to 579 s each on 16 vCPUs (AMD EPYC, Intel Xeon)."]}